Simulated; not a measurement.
{"kind": "the pinning of a ferroelectric domain wall by a point defect", "material": "Hf₀.₅Zr₀.₅O₂ (ordered, in planes that alternate along c)", "phase": "the polar orthorhombic phase (Pca2₁), with its long axis a, its polar and spacer layers of oxygen stacked along b, and its polar axis c. Its non-polar parent is taken as the cubic fluorite", "condition": "on its own relaxed lattice", "wall": "180° wall on (010), with the tetragonal pattern reversed and the polar layers in register, which is locally Pbca", "domains": "B is A under the operation (a,b,−c) about a cation's site of the cubic fluorite. The tetragonal pattern is the oxygen columns' alternating shift along a.", "route": "As the wall moves, the threefold oxygens pass through the cations' plane, into the next tetrahedron along c. A layer that is half switched shears towards the monoclinic phase, and isn't counted as a form of this wall.", "defect": "Si in place of Hf, neutral", "site": "at (0, 0, 0) of the non-polar parent's cell", "method": "Plane-wave PAW DFT at 0 K, with no applied field and no zero-point energy, in our DFT code, whose builds are named with the runs below. The main method is r²SCAN+rVV10, on whose forces the structures were relaxed. The periodic cell has 168 sites and two walls, and is 35 Å long. Its vectors are held at the clean cell's, midway through a step. The defect repeats every 7.3 Å along the wall, one to 53 Å², and every energy is for that area. One wall was put at 4 places, 5.0 Å apart. At each, the defect began on its own site, wherever the switching had carried that, and its diffusion wasn't searched. Deep in a domain the defect lies 11.3 Å or more from either wall. Each time DFT relaxed it, the learned potential PET-MAD then relaxed 11 shaken copies, and DFT tried the lowest other forms that it found, and those from the wall's other places, if any. PET-MAD also relaxed up to 8 starts each time with one nearby oxygen moved by about 1 Å. DFT tried up to three low forms from those, and any like forms from the other places, short of a hop, which lowered none of the structures. A wall's stated distance leaves out any slide or lean of under a fifth of a step. At its lowest place, the host's moves and any empty site count from a clean cell whose wall lies only about there, which can shift them by 0.1 Å or more. A climbing elastic band joins each place to the next. It began on the clean wall's path, and on another too where PET-MAD found a lower one from other orders of the moving rows. The values in r²SCAN, PBEsol, LDA and HSE06 are single points on the main method's structures, stretched to each one's own lattice, which tend to agree better than separate relaxations would. Our DFT code's energies are on a shifted 2×2×1 k-mesh, at a cutoff of 540 eV (510 in HSE06). Its search for lower electronic states was on for each of those points, which were closed shells, without spin.", "numerical_checks": "For 55 cases in AlN, GaN and ZnO, a cell of 1.5 or 2 times the area, with longer columns, changed 54 bindings by 0.012 eV on average (7% of their mean size, and 0.15 eV at most, though some under 0.04 eV rose by half or more), and one by 0.22 eV, or 46% (GaN's N vacancy with a charge of +3, which took another form in the wider cell). But the barrier through the defect, less the clean wall's, fell in 46 of the 47 that have one, on average by about 100% of its mean size, and in nine enough to change its sign. For three defects in PbTiO₃, at 2.25 times the area, those two changes were 27% and 87%. For six at HfO₂'s Pbca wall, at twice the area, they were 7% and 104%, and for a charged vacancy the second changed sign. At another of HfO₂'s (010) walls three bindings fell by 8 to 38%, most for a charged vacancy that had held the wall partway through a step. So barriers, and such bindings, hold only for the cell that is named. Other walls of fluorites, and the niobates, hadn't been compared so. In 16 cases VASP's bindings on the same structures differed by 4% on average. Three times as many shaken copies changed none of 15 defects in AlN, HfO₂ and PbTiO₃ by over 1 meV, but shakes can miss a lower form altogether. Only fluorites can have had such starts, and the method says if they did. ", "series": ["The 180° wall on (010), with the tetragonal pattern reversed and the polar layers in register, which is locally Pbca, moving so that the threefold oxygens pass through the cations' plane, into the next tetrahedron along c, in Hf₀.₅Zr₀.₅O₂ (ordered, in planes that alternate along c), on its own relaxed lattice, with a defect at (0, 0, 0) of the non-polar parent's cell, in a supercell of 168 sites, changing the defect", "The 180° wall on (010), with the tetragonal pattern reversed and the polar layers in register, which is locally Pbca, moving so that the threefold oxygens pass through the cations' plane, into the next tetrahedron along c, in Hf₀.₅Zr₀.₅O₂ (ordered, in planes that alternate along c), with Si in place of Hf, neutral, at (0, 0, 0) of the non-polar parent's cell, changing the biaxial strain", "The 180° wall on (010), with the tetragonal pattern reversed and the polar layers in register, which is locally Pbca, moving so that the threefold oxygens pass through the cations' plane, into the next tetrahedron along c, with Si in place of a cation, neutral, at (0, 0, 0) of the non-polar parent's cell, in a supercell of 168 sites, changing the crystal"], "lab_check": "No measured wall energy, barrier or binding energy was found for HfO₂ or ZrO₂, so these values are unchecked. Of the first twelve 180° walls calculated in Hf₀.₅Zr₀.₅O₂, the main method's lowest is the one that is locally Pbca, which is the one that has been imaged (PMC8814215). That is a weak test, since earlier calculations agree. A preprint's line scans find more La at two of HfO₂'s walls than in the domains (arXiv:2603.15041), and our mark, set beforehand, was that La paired with a vacancy binds by over 0.05 eV at more than half of the walls. It does so at four of the six that were calculated, one of them by only 0.07 eV, and the other two give no binding, since the vacancy hops. That too is weak, as it tests only a sign, and our rule for telling a hop was settled after those runs.", "frame": "The wall lies in the xy plane, with the domain A above it and B below, and a step moves it upwards, so that B grows. From the non-polar parent, A's cations are shifted against its anions towards +x, and B's towards −x, and at a 90° wall both towards +z as well. A row is a line of atoms along x.", "meanings": "The binding energy is how far the lowest of the wall's places lies below the defect deep in the domain that it prefers. It's about zero or negative for a defect that repels the wall. The highest climb is the largest rise from any place to a later one as the wall passes, where steps beyond those calculated are taken to have the clean barrier.", "binding_energy_eV": {"r²SCAN+rVV10": 0.012, "r²SCAN": 0.013, "PBEsol": 0.012, "LDA": 0.011, "HSE06": 0.013}, "energy_deep_in_B_less_that_deep_in_A_eV": {"r²SCAN+rVV10": 0.001, "r²SCAN": 0.0, "PBEsol": 0.001, "LDA": 0.001, "HSE06": 0.001}, "clean_wall's_barrier_eV": {"r²SCAN+rVV10": 0.743, "r²SCAN": 0.774, "PBEsol": 0.729, "LDA": 0.766, "HSE06": 0.849}, "barrier_of_the_step_through_the_defect_upwards_and_downwards_eV": {"r²SCAN+rVV10": [0.817, 0.388], "r²SCAN": [0.831, 0.395], "PBEsol": [0.739, 0.368], "LDA": [0.744, 0.386], "HSE06": [0.85, 0.415]}, "highest_climb_to_pass_the_defect_upwards_and_downwards_eV": {"r²SCAN+rVV10": [1.145, 1.157], "r²SCAN": [1.18, 1.193], "PBEsol": [1.076, 1.088], "LDA": [1.103, 1.114], "HSE06": [1.251, 1.264]}, "agreement": "Every method puts the defect's binding energy to the wall within 0.02 of zero. The methods agree on the sign of the barrier of the step through the defect, as the mean of its two directions, less the clean wall's, and span 35% of the largest value. The methods agree on the sign of the highest climb to pass the defect, in the harder direction, less the clean wall's barrier, and span 17% of the largest value.", "as_the_wall_passes": {"states": ["defect deep in A", "wall 8.8 Å below the defect", "top of band 1", "wall 3.8 Å below the defect", "top of band 2", "wall 1.2 Å above the defect", "top of band 3", "wall 6.3 Å above the defect", "defect deep in B"], "energies_eV": {"r²SCAN+rVV10": [0.0, 0.003, 0.849, 0.008, 0.824, 0.436, 1.145, -0.012, 0.001], "r²SCAN": [0.0, 0.003, 0.879, 0.006, 0.837, 0.442, 1.18, -0.013, 0.0], "PBEsol": [0.0, 0.003, 0.829, 0.007, 0.747, 0.379, 1.076, -0.012, 0.001], "LDA": [0.0, 0.003, 0.869, 0.009, 0.753, 0.367, 1.103, -0.011, 0.001], "HSE06": [0.0, 0.003, 0.959, 0.008, 0.858, 0.443, 1.251, -0.013, 0.001]}}, "in_r²SCAN+rVV10": {"clean_wall_energy_mJ_per_m2": -31, "single_domain": {"lattice_Å": {"a": 5.251, "b": 5.039, "c": 5.063}, "change_of_polarisation_as_the_wall_passes_by_Berry_phases_µC_per_cm2": 134.4}, "deep_in_A": {"Si in place of Hf": {"distances_to_the_nearest_counter_ions_Å": [1.68, 1.72, 1.79, 1.81, 1.91, 2.88, 2.93, 3.14], "Bader_charge": 3.27}, "furthest_move_of_a_host_atom": "O, by 0.37 Å"}, "deep_in_B": {"Si in place of Hf": {"distances_to_the_nearest_counter_ions_Å": [1.68, 1.72, 1.79, 1.81, 1.91, 2.88, 2.93, 3.14], "Bader_charge": 3.27}, "furthest_move_of_a_host_atom": "O, by 0.37 Å"}, "at_the_lowest_of_the_wall's_places": {"Si in place of Hf": {"distances_to_the_nearest_counter_ions_Å": [1.68, 1.71, 1.79, 1.81, 1.9, 2.9, 2.92, 3.14], "Bader_charge": 3.27}, "furthest_move_of_a_host_atom": "O, by 0.38 Å"}}, "from_the_last_filled_level_to_the_first_empty_one_on_the_k-mesh_deep_in_A_deep_in_B_and_at_the_lowest_place_eV": {"r²SCAN+rVV10": [4.4, 4.41, 4.46], "HSE06": [5.52, 5.52, 5.59], "with_the_walls_and_no_defect": {"r²SCAN+rVV10": 4.6, "HSE06": 5.72}}, "structure_in_r²SCAN+rVV10": {"about": "The atoms within 3.9 Å of the defect at the lowest of the wall's places, in Å from it.", "atoms": ["Si 0.000 0.000 0.000", "O 1.490 0.347 -0.697", "O -0.837 -0.926 -1.176", "O -0.875 1.460 -0.563", "O 0.584 -1.350 1.060", "O 0.593 1.042 1.478", "O -1.919 1.127 1.853", "O -1.907 -1.723 1.387", "Zr 2.016 2.251 0.360", "O 1.578 -2.292 -1.454", "Zr 1.901 -0.414 2.595", "Zr 2.210 -0.482 -2.438", "Hf -0.345 2.495 -2.334", "Hf -0.321 -2.731 -2.290", "O 0.917 1.124 -3.338", "O 1.504 3.025 -1.421", "Hf -0.593 2.547 2.620", "Zr -3.023 2.132 0.370", "Zr -2.890 -0.408 -2.310", "Zr 2.040 -3.119 0.370", "O 3.203 0.969 1.684", "O -3.676 0.381 -0.638", "O -1.602 0.946 -3.300", "O 3.214 -1.608 1.218", "Hf -0.594 -2.679 2.623", "O -1.147 -3.599 -0.682"]}, "run_times": ["r²SCAN+rVV10 relaxation of the unit cell in our DFT code, with starts or steps proposed by the learned potential PET-MAD, and its Berry phases (12 atoms): 55 s on 8 vCPUs (AMD EPYC).", "r²SCAN+rVV10 relaxations and elastic bands of a clean wall in our DFT code, with starts or steps proposed by the learned potential PET-MAD (84 atoms): 2,424 s on 8 vCPUs (AMD EPYC).", "r²SCAN+rVV10 single points in our DFT code, with a search for lower electronic states (84 atoms): 437 s on 8 vCPUs (AMD EPYC).", "r²SCAN+rVV10 relaxations and elastic bands of the clean wall in the defect's cell, in our DFT code, with starts or steps proposed by the learned potential PET-MAD (168 atoms): 2,375 s on 16 vCPUs (AMD EPYC).", "r²SCAN+rVV10 relaxations of the defect with the wall at one place, in our DFT code, with starts or steps proposed by the learned potential PET-MAD, 6 runs (168 atoms): 270 to 511 s each on 8 vCPUs (AMD EPYC).", "r²SCAN+rVV10 relaxations in our DFT code, where the defect's forms at the wall's places differed, from each other's (168 atoms): 942 s on 16 vCPUs (AMD EPYC).", "a search by the learned potential PET-MAD for forms of the defect with one anion moved far, and r²SCAN+rVV10 relaxations in our DFT code of any low ones, 6 runs (168 atoms): 112 to 1,139 s each on 16 vCPUs (Intel Xeon).", "r²SCAN+rVV10 elastic bands of one step of the wall, in our DFT code, with starts or steps proposed by the learned potential PET-MAD, 3 runs (168 atoms): 794 to 3,070 s each on 16 vCPUs (AMD EPYC).", "r²SCAN+rVV10 single points in our DFT code, with a search for lower electronic states, 2 runs (168 atoms): 890 to 1,000 s each on 16 vCPUs (AMD EPYC).", "r²SCAN relaxation of the unit cell in our DFT code, with starts or steps proposed by the learned potential PET-MAD, and its Berry phases (12 atoms): 61 s on 8 vCPUs (AMD EPYC).", "r²SCAN single points in our DFT code, with a search for lower electronic states, 2 runs (168 atoms): 510 to 994 s each on 16 vCPUs (AMD EPYC).", "PBEsol relaxation of the unit cell in our DFT code, with starts or steps proposed by the learned potential PET-MAD, and its Berry phases (12 atoms): 62 s on 8 vCPUs (AMD EPYC).", "PBEsol single points in our DFT code, with a search for lower electronic states, 2 runs (168 atoms): 117 to 843 s each on 16 vCPUs (AMD EPYC, Intel Xeon).", "LDA relaxation of the unit cell in our DFT code, with starts or steps proposed by the learned potential PET-MAD, and its Berry phases (12 atoms): 55 s on 8 vCPUs (AMD EPYC).", "LDA single points in our DFT code, with a search for lower electronic states, 2 runs (168 atoms): 130 to 242 s each on 16 vCPUs (AMD EPYC).", "HSE06 relaxation of the unit cell in our DFT code, with starts or steps proposed by the learned potential PET-MAD (12 atoms): 60 s on 8 vCPUs (AMD EPYC).", "HSE06 single points in our DFT code, with a search for lower electronic states, 2 runs (168 atoms): 93 to 155 s each on one H200."]}